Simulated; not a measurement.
{"material": "amorphous Si₁O₁.₄₅N₀.₃₆ on GaN", "family": "amorphous insulators on GaN and silicon carbide", "design": {"channel": "GaN", "host": "Si", "guest": null, "share": 0.3, "nitrogen": 0.2}, "what": "one periodic stack of amorphous Si₁O₁.₄₅N₀.₃₆ and GaN(0001), with two interfaces", "formula": "Ga120H18N138O72Si45", "method": "Quenched from the melt with the learned potential PET-MAD, and partly relaxed in r²SCAN with the channel's inner planes held. The barriers use this stack's line-up, HSE06 edges for the channel, and dielectric-dependent PBE0 edges for the vibrating glass. The channel is two mirrored halves, whose backs are capped with hydrogen and face each other across a gap.", "check_against_measurements": {"summary": "Barriers for holes were compared with 18 photoemission values from three groups, mostly of simple oxides on GaN. A change of insulator within one group's values was 0.63 eV off, against 1.03 eV for predicting no change, but among the metal oxides alone it was hardly better than predicting no change. Barriers for electrons failed the same check (1.6 eV off, no better than no change), and oxynitrides, the interface's own dipole and the other properties are unchecked.", "properties": {"barrier for holes": {"bar": "missed, with an error in a change of 0.63 eV, where 0.5 was allowed and predicting no change gives 1.03", "least_change_taken_as_resolved": "0.65 eV"}}, "failed": {"barrier for electrons": "an error in a change of 1.63 eV, against a bar of 0.50 and 1.60 for predicting no change"}}, "known_limit": "Against 12 measured cases on GaN and SiC, ten of this method's conduction edges were within about 0.8 eV, as often high as low. MgO's was about 3 eV too low, and that of an oxide of Al and Ti 1.5 eV too high. So a change in the barrier for electrons between insulators was no better than predicting none.", "caveats": ["By our own rule, a cell is partly crystallised if its cations' strongest Bragg peak is over half a perfect crystal's. Glassy ones have 0.15 to 0.4 of it, and some lie between.", "The hybrid's gaps of these glasses can miss those of real films by about 2 eV either way. Silica's is 9.9 eV against a measured 8.9 (Afanas'ev and Stesmans, 2000), and MgO's barriers on GaN are 2.3 eV for holes and 0.1 for electrons, against a measured 1.2 and 2.8 (Supardan and colleagues, 2019)."], "against_photoemission": "This very pair wasn't compared. In the check's SiO₂ on GaN, the barrier for holes is within 0.1 eV of the median of 2 series of measurements (whose values span 1.2 eV). Nitrogen moves the valence edge, and this design may miss by another amount.", "quench_ps": 13.8, "partly_crystallised": false, "strongest_bragg_peak_of_the_cations": 0.217, "barriers_ev": {"electrons": null, "holes": null}, "r2scan_gap_at_one_k_point_ev": 0.081, "largest_force_left_ev_angstrom": 0.071, "structure_from_learned_potential": {"lattice_angstrom": [[9.567, 5.524, 0.0], [-9.567, 5.524, 0.0], [0.0, 0.0, 48.018]], "sites_fractional": [["Ga", 0.0018, 0.5005, 0.5836], ["Ga", 0.1689, 0.8432, 0.585], ["Ga", 0.9945, 0.9952, 0.5842], ["Ga", 0.1663, 0.3364, 0.5808], ["Ga", 0.3339, 0.6741, 0.5848], ["Ga", 0.3313, 0.1733, 0.592], ["Ga", 0.5032, 0.5151, 0.5879], ["Ga", 0.6722, 0.8361, 0.5817], ["Ga", 0.4995, 0.9986, 0.5776], ["Ga", 0.6662, 0.3375, 0.5781], ["Ga", 0.8403, 0.6668, 0.5879], ["Ga", 0.8408, 0.1676, 0.5817], ["N", 0.1671, 0.6737, 0.5722], ["N", 0.3395, 0.0132, 0.5722], ["N", 0.1677, 0.1659, 0.5729], ["N", 0.3349, 0.5062, 0.5708], ["N", 0.5024, 0.8357, 0.5688], ["N", 0.4973, 0.3387, 0.5743], ["N", 0.6733, 0.665, 0.572], ["N", 0.8347, 0.0006, 0.569], ["N", 0.669, 0.169, 0.5718], ["N", 0.835, 0.5001, 0.5706], ["N", 0.9987, 0.8297, 0.5705], ["N", 0.0026, 0.3365, 0.5681], ["Ga", 0.1672, 0.6681, 0.5309], ["Ga", 0.3318, 0.002, 0.5304], ["Ga", 0.1668, 0.1653, 0.5311], ["Ga", 0.3343, 0.5016, 0.5303], ["Ga", 0.5001, 0.8319, 0.5287], ["Ga", 0.4963, 0.3338, 0.5311], ["Ga", 0.668, 0.6649, 0.531], ["Ga", 0.8341, 0.9994, 0.5292], ["Ga", 0.6682, 0.167, 0.5288], ["Ga", 0.8356, 0.5027, 0.5297], ["Ga", 0.9989, 0.8318, 0.5305], ["Ga", 0.0009, 0.3344, 0.5287], ["N", 0.0, 0.5, 0.5169], ["N", 0.1667, 0.8333, 0.5169], ["N", 0.0, 0.0, 0.5169], ["N", 0.1667, 0.3333, 0.5169], ["N", 0.3333, 0.6667, 0.5169], ["N", 0.3333, 0.1667, 0.5169], ["N", 0.5, 0.5, 0.5169], ["N", 0.6667, 0.8333, 0.5169], ["N", 0.5, 0.0, 0.5169], ["N", 0.6667, 0.3333, 0.5169], ["N", 0.8333, 0.6667, 0.5169], ["N", 0.8333, 0.1667, 0.5169], ["Ga", 0.0, 0.5, 0.4761], ["Ga", 0.1667, 0.8333, 0.4761], ["Ga", 0.0, 0.0, 0.4761], ["Ga", 0.1667, 0.3333, 0.4761], ["Ga", 0.3333, 0.6667, 0.4761], ["Ga", 0.3333, 0.1667, 0.4761], ["Ga", 0.5, 0.5, 0.4761], ["Ga", 0.6667, 0.8333, 0.4761], ["Ga", 0.5, 0.0, 0.4761], ["Ga", 0.6667, 0.3333, 0.4761], ["Ga", 0.8333, 0.6667, 0.4761], ["Ga", 0.8333, 0.1667, 0.4761], ["N", 0.1667, 0.6667, 0.4628], ["N", 0.3333, 1.0, 0.4628], ["N", 0.1667, 0.1667, 0.4628], ["N", 0.3333, 0.5, 0.4628], ["N", 0.5, 0.8333, 0.4628], ["N", 0.5, 0.3333, 0.4628], ["N", 0.6667, 0.6667, 0.4628], ["N", 0.8333, 1.0, 0.4628], ["N", 0.6667, 0.1667, 0.4628], ["N", 0.8333, 0.5, 0.4628], ["N", 0.0, 0.8333, 0.4628], ["N", 1.0, 0.3333, 0.4628], ["Ga", 0.1667, 0.6667, 0.4221], ["Ga", 0.3333, 1.0, 0.4221], ["Ga", 0.1667, 0.1667, 0.4221], ["Ga", 0.3333, 0.5, 0.4221], ["Ga", 0.5, 0.8333, 0.4221], ["Ga", 0.5, 0.3333, 0.4221], ["Ga", 0.6667, 0.6667, 0.4221], ["Ga", 0.8333, 1.0, 0.4221], ["Ga", 0.6667, 0.1667, 0.4221], ["Ga", 0.8333, 0.5, 0.4221], ["Ga", 0.0, 0.8333, 0.4221], ["Ga", 1.0, 0.3333, 0.4221], ["N", 0.0, 0.5, 0.4087], ["N", 0.1667, 0.8333, 0.4087], ["N", 0.0, 0.0, 0.4087], ["N", 0.1667, 0.3333, 0.4087], ["N", 0.3333, 0.6667, 0.4087], ["N", 0.3333, 0.1667, 0.4087], ["N", 0.5, 0.5, 0.4087], ["N", 0.6667, 0.8333, 0.4087], ["N", 0.5, 0.0, 0.4087], ["N", 0.6667, 0.3333, 0.4087], ["N", 0.8333, 0.6667, 0.4087], ["N", 0.8333, 0.1667, 0.4087], ["Ga", 0.0, 0.5, 0.368], ["Ga", 0.1667, 0.8333, 0.368], ["Ga", 0.0, 0.0, 0.368], ["Ga", 0.1667, 0.3333, 0.368], ["Ga", 0.3333, 0.6667, 0.368], ["Ga", 0.3333, 0.1667, 0.368], ["Ga", 0.5, 0.5, 0.368], ["Ga", 0.6667, 0.8333, 0.368], ["Ga", 0.5, 0.0, 0.368], ["Ga", 0.6667, 0.3333, 0.368], ["Ga", 0.8333, 0.6667, 0.368], ["Ga", 0.8333, 0.1667, 0.368], ["N", 0.1667, 0.6667, 0.3546], ["N", 0.3333, 1.0, 0.3546], ["N", 0.1667, 0.1667, 0.3546], ["N", 0.3333, 0.5, 0.3546], ["N", 0.5, 0.8333, 0.3546], ["N", 0.5, 0.3333, 0.3546], ["N", 0.6667, 0.6667, 0.3546], ["N", 0.8333, 1.0, 0.3546], ["N", 0.6667, 0.1667, 0.3546], ["N", 0.8333, 0.5, 0.3546], ["N", 0.0, 0.8333, 0.3546], ["N", 1.0, 0.3333, 0.3546], ["H", 0.3333, 1.0, 0.3334], ["H", 0.1667, 0.1667, 0.3334], ["H", 0.3333, 0.5, 0.3334], ["H", 0.5, 0.8333, 0.3334], ["H", 0.6667, 0.6667, 0.3334], ["H", 0.6667, 0.1667, 0.3334], ["H", 0.8333, 0.5, 0.3334], ["H", 0.0, 0.8333, 0.3334], ["H", 1.0, 0.3333, 0.3334], ["Ga", 0.9973, 0.4988, 0.9977], ["Ga", 0.1702, 0.8315, 0.997], ["Ga", 0.0055, 0.9969, 0.9986], ["Ga", 0.1668, 0.3385, 0.0027], ["Ga", 0.3314, 0.6677, 0.003], ["Ga", 0.3194, 0.1529, 0.0019], ["Ga", 0.497, 0.4959, 0.002], ["Ga", 0.6611, 0.8345, 0.0021], ["Ga", 0.5004, 0.0048, 0.0034], ["Ga", 0.667, 0.3371, 0.9971], ["Ga", 0.8398, 0.6649, 0.9992], ["Ga", 0.8408, 0.1729, 0.0006], ["N", 0.1621, 0.6622, 0.0132], ["N", 0.3303, 0.995, 0.0149], ["N", 0.1603, 0.1698, 0.0136], ["N", 0.334, 0.499, 0.0149], ["N", 0.499, 0.8356, 0.0149], ["N", 0.493, 0.3248, 0.0119], ["N", 0.6674, 0.6668, 0.0107], ["N", 0.835, 0.9978, 0.0123], ["N", 0.6725, 0.1731, 0.0123], ["N", 0.8314, 0.4967, 0.0137], ["N", 0.0042, 0.8337, 0.0122], ["N", 0.0028, 0.3383, 0.0141], ["Ga", 0.1645, 0.6658, 0.0538], ["Ga", 0.3318, 0.9981, 0.0549], ["Ga", 0.1654, 0.1669, 0.0547], ["Ga", 0.3332, 0.4996, 0.0554], ["Ga", 0.4998, 0.8337, 0.0553], ["Ga", 0.5, 0.3313, 0.0538], ["Ga", 0.668, 0.6669, 0.0539], ["Ga", 0.8347, 0.0004, 0.0539], ["Ga", 0.6684, 0.169, 0.0538], ["Ga", 0.8335, 0.499, 0.0538], ["Ga", 0.0014, 0.8335, 0.0534], ["Ga", 0.0003, 0.3351, 0.0546], ["N", 0.0, 0.5, 0.0674], ["N", 0.1667, 0.8333, 0.0674], ["N", 0.0, 0.0, 0.0674], ["N", 0.1667, 0.3333, 0.0674], ["N", 0.3333, 0.6667, 0.0674], ["N", 0.3333, 0.1667, 0.0674], ["N", 0.5, 0.5, 0.0674], ["N", 0.6667, 0.8333, 0.0674], ["N", 0.5, 0.0, 0.0674], ["N", 0.6667, 0.3333, 0.0674], ["N", 0.8333, 0.6667, 0.0674], ["N", 0.8333, 0.1667, 0.0674], ["Ga", 0.0, 0.5, 0.1082], ["Ga", 0.1667, 0.8333, 0.1082], ["Ga", 0.0, 0.0, 0.1082], ["Ga", 0.1667, 0.3333, 0.1082], ["Ga", 0.3333, 0.6667, 0.1082], ["Ga", 0.3333, 0.1667, 0.1082], ["Ga", 0.5, 0.5, 0.1082], ["Ga", 0.6667, 0.8333, 0.1082], ["Ga", 0.5, 0.0, 0.1082], ["Ga", 0.6667, 0.3333, 0.1082], ["Ga", 0.8333, 0.6667, 0.1082], ["Ga", 0.8333, 0.1667, 0.1082], ["N", 0.1667, 0.6667, 0.1215], ["N", 0.3333, 1.0, 0.1215], ["N", 0.1667, 0.1667, 0.1215], ["N", 0.3333, 0.5, 0.1215], ["N", 0.5, 0.8333, 0.1215], ["N", 0.5, 0.3333, 0.1215], ["N", 0.6667, 0.6667, 0.1215], ["N", 0.8333, 1.0, 0.1215], ["N", 0.6667, 0.1667, 0.1215], ["N", 0.8333, 0.5, 0.1215], ["N", 0.0, 0.8333, 0.1215], ["N", 1.0, 0.3333, 0.1215], ["Ga", 0.1667, 0.6667, 0.1623], ["Ga", 0.3333, 1.0, 0.1623], ["Ga", 0.1667, 0.1667, 0.1623], ["Ga", 0.3333, 0.5, 0.1623], ["Ga", 0.5, 0.8333, 0.1623], ["Ga", 0.5, 0.3333, 0.1623], ["Ga", 0.6667, 0.6667, 0.1623], ["Ga", 0.8333, 1.0, 0.1623], ["Ga", 0.6667, 0.1667, 0.1623], ["Ga", 0.8333, 0.5, 0.1623], ["Ga", 0.0, 0.8333, 0.1623], ["Ga", 1.0, 0.3333, 0.1623], ["N", 0.0, 0.5, 0.1756], ["N", 0.1667, 0.8333, 0.1756], ["N", 0.0, 0.0, 0.1756], ["N", 0.1667, 0.3333, 0.1756], ["N", 0.3333, 0.6667, 0.1756], ["N", 0.3333, 0.1667, 0.1756], ["N", 0.5, 0.5, 0.1756], ["N", 0.6667, 0.8333, 0.1756], ["N", 0.5, 0.0, 0.1756], ["N", 0.6667, 0.3333, 0.1756], ["N", 0.8333, 0.6667, 0.1756], ["N", 0.8333, 0.1667, 0.1756], ["Ga", 0.0, 0.5, 0.2164], ["Ga", 0.1667, 0.8333, 0.2164], ["Ga", 0.0, 0.0, 0.2164], ["Ga", 0.1667, 0.3333, 0.2164], ["Ga", 0.3333, 0.6667, 0.2164], ["Ga", 0.3333, 0.1667, 0.2164], ["Ga", 0.5, 0.5, 0.2164], ["Ga", 0.6667, 0.8333, 0.2164], ["Ga", 0.5, 0.0, 0.2164], ["Ga", 0.6667, 0.3333, 0.2164], ["Ga", 0.8333, 0.6667, 0.2164], ["Ga", 0.8333, 0.1667, 0.2164], ["N", 0.1667, 0.6667, 0.2297], ["N", 0.3333, 1.0, 0.2297], ["N", 0.1667, 0.1667, 0.2297], ["N", 0.3333, 0.5, 0.2297], ["N", 0.5, 0.8333, 0.2297], ["N", 0.5, 0.3333, 0.2297], ["N", 0.6667, 0.6667, 0.2297], ["N", 0.8333, 1.0, 0.2297], ["N", 0.6667, 0.1667, 0.2297], ["N", 0.8333, 0.5, 0.2297], ["N", 0.0, 0.8333, 0.2297], ["N", 1.0, 0.3333, 0.2297], ["H", 0.3333, 1.0, 0.2509], ["H", 0.1667, 0.1667, 0.2509], ["H", 0.3333, 0.5, 0.2509], ["H", 0.5, 0.8333, 0.2509], ["H", 0.6667, 0.6667, 0.2509], ["H", 0.6667, 0.1667, 0.2509], ["H", 0.8333, 0.5, 0.2509], ["H", 0.0, 0.8333, 0.2509], ["H", 1.0, 0.3333, 0.2509], ["Si", 0.4631, 0.8008, 0.7515], ["Si", 0.0806, 0.9209, 0.6904], ["Si", 0.9688, 0.675, 0.8945], ["O", 0.2659, 0.4677, 0.8379], ["N", 0.1415, 0.0491, 0.6653], ["O", 0.7282, 0.7058, 0.7196], ["O", 0.8874, 0.1748, 0.6178], ["O", 0.8857, 0.4874, 0.8154], ["O", 0.9622, 0.517, 0.7597], ["O", 0.6573, 0.0511, 0.9232], ["N", 0.0226, 0.2936, 0.9111], ["O", 0.7414, 0.5766, 0.6719], ["N", 0.7666, 0.1219, 0.8722], ["Si", 0.0066, 0.3335, 0.9451], ["Si", 0.9716, 0.6381, 0.7403], ["Si", 0.7063, 0.9959, 0.896], ["Si", 0.4358, 0.4642, 0.8953], ["O", 0.0516, 0.3381, 0.7496], ["O", 0.8865, 0.3467, 0.7138], ["O", 0.2447, 0.0063, 0.8274], ["Si", 0.507, 0.3332, 0.7797], ["N", 0.3195, 0.3733, 0.7263], ["Si", 0.8982, 0.9777, 0.7895], ["O", 0.3682, 0.6885, 0.8693], ["Si", 0.3488, 0.5244, 0.9495], ["O", 0.1234, 0.7133, 0.908], ["O", 0.4142, 0.2571, 0.8079], ["O", 0.0017, 0.4564, 0.6198], ["Si", 0.4109, 0.6021, 0.8471], ["O", 0.4911, 0.5389, 0.8659], ["O", 0.6017, 0.8317, 0.8929], ["O", 0.9438, 0.8049, 0.9088], ["O", 0.2748, 0.9757, 0.9229], ["N", 0.5151, 0.1467, 0.8498], ["Si", 0.816, 0.0135, 0.9504], ["Si", 0.8924, 0.6239, 0.6572], ["Si", 0.2795, 0.443, 0.6991], ["O", 0.9695, 0.3003, 0.6644], ["O", 0.5528, 0.4452, 0.9121], ["O", 0.5803, 0.4224, 0.7124], ["O", 0.7573, 0.2207, 0.8216], ["Si", 0.9979, 0.3195, 0.6316], ["N", 0.3962, 0.5703, 0.9158], ["O", 0.8889, 0.6549, 0.9633], ["O", 0.2547, 0.375, 0.7803], ["O", 0.6542, 0.8206, 0.6184], ["Si", 0.0705, 0.9222, 0.6393], ["O", 0.8593, 0.5378, 0.9137], ["N", 0.3445, 0.2476, 0.6305], ["O", 0.8508, 0.5628, 0.7175], ["O", 0.1192, 0.6927, 0.725], ["Si", 0.3721, 0.0329, 0.7643], ["Si", 0.4667, 0.7566, 0.6936], ["O", 0.1399, 0.6119, 0.8351], ["N", 0.9615, 0.4505, 0.958], ["O", 0.9929, 0.1429, 0.7863], ["O", 0.9617, 0.941, 0.6203], ["O", 0.9739, 0.9265, 0.7125], ["O", 0.1475, 0.4672, 0.6974], ["O", 0.3805, 0.2086, 0.6928], ["O", 0.8376, 0.9868, 0.9157], ["N", 0.9502, 0.6644, 0.8612], ["Si", 0.849, 0.5103, 0.947], ["O", 0.2913, 0.3159, 0.8946], ["O", 0.4135, 0.5915, 0.6931], ["N", 0.4347, 0.2044, 0.751], ["O", 0.3819, 0.6583, 0.9671], ["O", 0.4535, 0.0556, 0.7939], ["O", 0.3377, 0.7878, 0.6932], ["Si", 0.2502, 0.0861, 0.9396], ["Si", 0.2648, 0.8308, 0.7176], ["Si", 0.3741, 0.4757, 0.7578], ["O", 0.3731, 0.6268, 0.754], ["O", 0.2069, 0.9677, 0.7727], ["Si", 0.9876, 0.4179, 0.687], ["O", 0.9065, 0.9307, 0.9575], ["Si", 0.0891, 0.3047, 0.7802], ["O", 0.5793, 0.9519, 0.8344], ["O", 0.6532, 0.9008, 0.9608], ["N", 0.4634, 0.5454, 0.6269], ["N", 0.1158, 0.0915, 0.9222], ["Si", 0.4286, 0.299, 0.7227], ["O", 0.0332, 0.157, 0.8725], ["O", 0.8369, 0.9142, 0.7587], ["N", 0.3753, 0.8955, 0.7457], ["O", 0.5469, 0.7979, 0.6643], ["O", 0.5511, 0.8609, 0.7797], ["O", 0.3741, 0.7283, 0.6211], ["O", 0.5111, 0.6987, 0.8228], ["Si", 0.2389, 0.8166, 0.9298], ["O", 0.3961, 0.229, 0.9434], ["O", 0.1962, 0.7846, 0.9619], ["Si", 0.1268, 0.2199, 0.9006], ["Si", 0.4109, 0.1193, 0.822], ["O", 0.052, 0.3816, 0.8044], ["Si", 0.1318, 0.9156, 0.8032], ["Si", 0.7851, 0.3424, 0.7992], ["O", 0.9976, 0.9341, 0.8047], ["Si", 0.294, 0.1947, 0.6649], ["N", 0.6749, 0.393, 0.9583], ["Si", 0.3251, 0.3921, 0.6354], ["Si", 0.9427, 0.2389, 0.8769], ["O", 0.6595, 0.3623, 0.7887], ["Si", 0.9626, 0.938, 0.9237], ["O", 0.166, 0.3525, 0.6222], ["Si", 0.7167, 0.5656, 0.7054], ["O", 0.8105, 0.2703, 0.7708], ["O", 0.8687, 0.6191, 0.6235], ["N", 0.3979, 0.8219, 0.9232], ["N", 0.519, 0.4797, 0.7675], ["O", 0.1956, 0.0428, 0.9716], ["Si", 0.1161, 0.4586, 0.8333], ["O", 0.5513, 0.8265, 0.7222], ["O", 0.1821, 0.3916, 0.9581], ["Si", 0.4331, 0.7267, 0.9], ["N", 0.8972, 0.1757, 0.9623], ["O", 0.9557, 0.5276, 0.6704], ["O", 0.943, 0.755, 0.7535], ["Si", 0.6003, 0.8589, 0.8112], ["Si", 0.6449, 0.1156, 0.8438], ["Si", 0.532, 0.9388, 0.9435], ["O", 0.7662, 0.9217, 0.8101], ["O", 0.4599, 0.469, 0.9614], ["O", 0.0655, 0.7509, 0.8073], ["Si", 0.9208, 0.3637, 0.7471], ["O", 0.4865, 0.0127, 0.9656], ["N", 0.0065, 0.7946, 0.665], ["Si", 0.0012, 0.6312, 0.8313], ["O", 0.2792, 0.35, 0.6695], ["O", 0.2165, 0.9386, 0.707], ["Si", 0.5089, 0.7228, 0.6338], ["Si", 0.5334, 0.3819, 0.943], ["O", 0.1897, 0.9187, 0.6199], ["O", 0.0016, 0.3707, 0.8573], ["Si", 0.865, 0.8245, 0.7362]]}, "structure_after_r2scan": {"lattice_angstrom": [[9.567, 5.524, 0.0], [-9.567, 5.524, 0.0], [0.0, 0.0, 48.018]], "sites_fractional": [["Ga", 0.0012, 0.5007, 0.584], ["Ga", 0.1688, 0.8445, 0.5855], ["Ga", 0.9943, 0.9954, 0.5846], ["Ga", 0.1662, 0.3369, 0.5815], ["Ga", 0.3338, 0.6739, 0.585], ["Ga", 0.3288, 0.1716, 0.5931], ["Ga", 0.5029, 0.5157, 0.5885], ["Ga", 0.6722, 0.8364, 0.5823], ["Ga", 0.4998, 0.998, 0.5783], ["Ga", 0.6665, 0.3386, 0.5791], ["Ga", 0.841, 0.6675, 0.5884], ["Ga", 0.8414, 0.1678, 0.5822], ["N", 0.167, 0.6744, 0.5724], ["N", 0.34, 0.013, 0.5723], ["N", 0.1673, 0.1664, 0.5731], ["N", 0.3347, 0.5061, 0.5709], ["N", 0.5023, 0.8354, 0.5688], ["N", 0.497, 0.3388, 0.5746], ["N", 0.6733, 0.6655, 0.5722], ["N", 0.8346, 0.0008, 0.5691], ["N", 0.6694, 0.1695, 0.5721], ["N", 0.8351, 0.5008, 0.5707], ["N", 0.9989, 0.8304, 0.5705], ["N", 0.003, 0.3371, 0.5683], ["Ga", 0.1671, 0.6683, 0.5312], ["Ga", 0.3321, 0.0022, 0.5308], ["Ga", 0.1667, 0.1655, 0.5315], ["Ga", 0.3342, 0.5015, 0.5305], ["Ga", 0.5001, 0.832, 0.529], ["Ga", 0.4962, 0.3339, 0.5317], ["Ga", 0.6681, 0.665, 0.5314], ["Ga", 0.834, 0.9994, 0.5295], ["Ga", 0.6682, 0.1671, 0.5293], ["Ga", 0.8355, 0.5027, 0.53], ["Ga", 0.9988, 0.8318, 0.5307], ["Ga", 0.0011, 0.3345, 0.529], ["N", 0.0, 0.5, 0.5169], ["N", 0.1667, 0.8333, 0.5169], ["N", 0.0, 0.0, 0.5169], ["N", 0.1667, 0.3333, 0.5169], ["N", 0.3333, 0.6667, 0.5169], ["N", 0.3333, 0.1667, 0.5169], ["N", 0.5, 0.5, 0.5169], ["N", 0.6667, 0.8333, 0.5169], ["N", 0.5, 0.0, 0.5169], ["N", 0.6667, 0.3333, 0.5169], ["N", 0.8333, 0.6667, 0.5169], ["N", 0.8333, 0.1667, 0.5169], ["Ga", 0.0, 0.5, 0.4761], ["Ga", 0.1667, 0.8333, 0.4761], ["Ga", 0.0, 0.0, 0.4761], ["Ga", 0.1667, 0.3333, 0.4761], ["Ga", 0.3333, 0.6667, 0.4761], ["Ga", 0.3333, 0.1667, 0.4761], ["Ga", 0.5, 0.5, 0.4761], ["Ga", 0.6667, 0.8333, 0.4761], ["Ga", 0.5, 0.0, 0.4761], ["Ga", 0.6667, 0.3333, 0.4761], ["Ga", 0.8333, 0.6667, 0.4761], ["Ga", 0.8333, 0.1667, 0.4761], ["N", 0.1667, 0.6667, 0.4628], ["N", 0.3333, 1.0, 0.4628], ["N", 0.1667, 0.1667, 0.4628], ["N", 0.3333, 0.5, 0.4628], ["N", 0.5, 0.8333, 0.4628], ["N", 0.5, 0.3333, 0.4628], ["N", 0.6667, 0.6667, 0.4628], ["N", 0.8333, 1.0, 0.4628], ["N", 0.6667, 0.1667, 0.4628], ["N", 0.8333, 0.5, 0.4628], ["N", 0.0, 0.8333, 0.4628], ["N", 1.0, 0.3333, 0.4628], ["Ga", 0.1667, 0.6667, 0.4221], ["Ga", 0.3333, 1.0, 0.4221], ["Ga", 0.1667, 0.1667, 0.4221], ["Ga", 0.3333, 0.5, 0.4221], ["Ga", 0.5, 0.8333, 0.4221], ["Ga", 0.5, 0.3333, 0.4221], ["Ga", 0.6667, 0.6667, 0.4221], ["Ga", 0.8333, 1.0, 0.4221], ["Ga", 0.6667, 0.1667, 0.4221], ["Ga", 0.8333, 0.5, 0.4221], ["Ga", 0.0, 0.8333, 0.4221], ["Ga", 1.0, 0.3333, 0.4221], ["N", 0.0, 0.5, 0.4087], ["N", 0.1667, 0.8333, 0.4087], ["N", 0.0, 0.0, 0.4087], ["N", 0.1667, 0.3333, 0.4087], ["N", 0.3333, 0.6667, 0.4087], ["N", 0.3333, 0.1667, 0.4087], ["N", 0.5, 0.5, 0.4087], ["N", 0.6667, 0.8333, 0.4087], ["N", 0.5, 0.0, 0.4087], ["N", 0.6667, 0.3333, 0.4087], ["N", 0.8333, 0.6667, 0.4087], ["N", 0.8333, 0.1667, 0.4087], ["Ga", 0.0, 0.5, 0.368], ["Ga", 0.1667, 0.8333, 0.368], ["Ga", 0.0, 0.0, 0.368], ["Ga", 0.1667, 0.3333, 0.368], ["Ga", 0.3333, 0.6667, 0.368], ["Ga", 0.3333, 0.1667, 0.368], ["Ga", 0.5, 0.5, 0.368], ["Ga", 0.6667, 0.8333, 0.368], ["Ga", 0.5, 0.0, 0.368], ["Ga", 0.6667, 0.3333, 0.368], ["Ga", 0.8333, 0.6667, 0.368], ["Ga", 0.8333, 0.1667, 0.368], ["N", 0.1667, 0.6667, 0.3546], ["N", 0.3333, 1.0, 0.3546], ["N", 0.1667, 0.1667, 0.3546], ["N", 0.3333, 0.5, 0.3546], ["N", 0.5, 0.8333, 0.3546], ["N", 0.5, 0.3333, 0.3546], ["N", 0.6667, 0.6667, 0.3546], ["N", 0.8333, 1.0, 0.3546], ["N", 0.6667, 0.1667, 0.3546], ["N", 0.8333, 0.5, 0.3546], ["N", 0.0, 0.8333, 0.3546], ["N", 1.0, 0.3333, 0.3546], ["H", 0.3333, 1.0, 0.3334], ["H", 0.1667, 0.1667, 0.3334], ["H", 0.3333, 0.5, 0.3334], ["H", 0.5, 0.8333, 0.3334], ["H", 0.6667, 0.6667, 0.3334], ["H", 0.6667, 0.1667, 0.3334], ["H", 0.8333, 0.5, 0.3334], ["H", 0.0, 0.8333, 0.3334], ["H", 1.0, 0.3333, 0.3334], ["Ga", 0.9953, 0.4958, 0.9976], ["Ga", 0.1685, 0.8297, 0.9967], ["Ga", 0.003, 0.9942, 0.997], ["Ga", 0.1653, 0.337, 0.002], ["Ga", 0.3304, 0.6665, 0.0028], ["Ga", 0.3168, 0.1505, 0.0012], ["Ga", 0.4954, 0.4939, 0.0019], ["Ga", 0.661, 0.8327, 0.0017], ["Ga", 0.4996, 0.0032, 0.0032], ["Ga", 0.6658, 0.3358, 0.997], ["Ga", 0.8387, 0.6629, 0.999], ["Ga", 0.8396, 0.1688, 0.0003], ["N", 0.1608, 0.6602, 0.0132], ["N", 0.3295, 0.9941, 0.0146], ["N", 0.1588, 0.1679, 0.0132], ["N", 0.3328, 0.4974, 0.0149], ["N", 0.4984, 0.834, 0.0149], ["N", 0.4913, 0.3228, 0.0119], ["N", 0.6661, 0.6644, 0.0109], ["N", 0.8341, 0.9955, 0.0126], ["N", 0.6717, 0.1717, 0.0124], ["N", 0.8303, 0.495, 0.0138], ["N", 0.0028, 0.8323, 0.0121], ["N", 0.0012, 0.3355, 0.0141], ["Ga", 0.1643, 0.6656, 0.0536], ["Ga", 0.3317, 0.9981, 0.0546], ["Ga", 0.1648, 0.1666, 0.0542], ["Ga", 0.3328, 0.4993, 0.0551], ["Ga", 0.4998, 0.8336, 0.0551], ["Ga", 0.4995, 0.3309, 0.0536], ["Ga", 0.6679, 0.6667, 0.0537], ["Ga", 0.8347, 0.0, 0.0536], ["Ga", 0.6685, 0.169, 0.0536], ["Ga", 0.8334, 0.4989, 0.0537], ["Ga", 0.0012, 0.8337, 0.0531], ["Ga", 0.0002, 0.3348, 0.0543], ["N", 0.0, 0.5, 0.0674], ["N", 0.1667, 0.8333, 0.0674], ["N", 0.0, 0.0, 0.0674], ["N", 0.1667, 0.3333, 0.0674], ["N", 0.3333, 0.6667, 0.0674], ["N", 0.3333, 0.1667, 0.0674], ["N", 0.5, 0.5, 0.0674], ["N", 0.6667, 0.8333, 0.0674], ["N", 0.5, 0.0, 0.0674], ["N", 0.6667, 0.3333, 0.0674], ["N", 0.8333, 0.6667, 0.0674], ["N", 0.8333, 0.1667, 0.0674], ["Ga", 0.0, 0.5, 0.1082], ["Ga", 0.1667, 0.8333, 0.1082], ["Ga", 0.0, 0.0, 0.1082], ["Ga", 0.1667, 0.3333, 0.1082], ["Ga", 0.3333, 0.6667, 0.1082], ["Ga", 0.3333, 0.1667, 0.1082], ["Ga", 0.5, 0.5, 0.1082], ["Ga", 0.6667, 0.8333, 0.1082], ["Ga", 0.5, 0.0, 0.1082], ["Ga", 0.6667, 0.3333, 0.1082], ["Ga", 0.8333, 0.6667, 0.1082], ["Ga", 0.8333, 0.1667, 0.1082], ["N", 0.1667, 0.6667, 0.1215], ["N", 0.3333, 1.0, 0.1215], ["N", 0.1667, 0.1667, 0.1215], ["N", 0.3333, 0.5, 0.1215], ["N", 0.5, 0.8333, 0.1215], ["N", 0.5, 0.3333, 0.1215], ["N", 0.6667, 0.6667, 0.1215], ["N", 0.8333, 1.0, 0.1215], ["N", 0.6667, 0.1667, 0.1215], ["N", 0.8333, 0.5, 0.1215], ["N", 0.0, 0.8333, 0.1215], ["N", 1.0, 0.3333, 0.1215], ["Ga", 0.1667, 0.6667, 0.1623], ["Ga", 0.3333, 1.0, 0.1623], ["Ga", 0.1667, 0.1667, 0.1623], ["Ga", 0.3333, 0.5, 0.1623], ["Ga", 0.5, 0.8333, 0.1623], ["Ga", 0.5, 0.3333, 0.1623], ["Ga", 0.6667, 0.6667, 0.1623], ["Ga", 0.8333, 1.0, 0.1623], ["Ga", 0.6667, 0.1667, 0.1623], ["Ga", 0.8333, 0.5, 0.1623], ["Ga", 0.0, 0.8333, 0.1623], ["Ga", 1.0, 0.3333, 0.1623], ["N", 0.0, 0.5, 0.1756], ["N", 0.1667, 0.8333, 0.1756], ["N", 0.0, 0.0, 0.1756], ["N", 0.1667, 0.3333, 0.1756], ["N", 0.3333, 0.6667, 0.1756], ["N", 0.3333, 0.1667, 0.1756], ["N", 0.5, 0.5, 0.1756], ["N", 0.6667, 0.8333, 0.1756], ["N", 0.5, 0.0, 0.1756], ["N", 0.6667, 0.3333, 0.1756], ["N", 0.8333, 0.6667, 0.1756], ["N", 0.8333, 0.1667, 0.1756], ["Ga", 0.0, 0.5, 0.2164], ["Ga", 0.1667, 0.8333, 0.2164], ["Ga", 0.0, 0.0, 0.2164], ["Ga", 0.1667, 0.3333, 0.2164], ["Ga", 0.3333, 0.6667, 0.2164], ["Ga", 0.3333, 0.1667, 0.2164], ["Ga", 0.5, 0.5, 0.2164], ["Ga", 0.6667, 0.8333, 0.2164], ["Ga", 0.5, 0.0, 0.2164], ["Ga", 0.6667, 0.3333, 0.2164], ["Ga", 0.8333, 0.6667, 0.2164], ["Ga", 0.8333, 0.1667, 0.2164], ["N", 0.1667, 0.6667, 0.2297], ["N", 0.3333, 1.0, 0.2297], ["N", 0.1667, 0.1667, 0.2297], ["N", 0.3333, 0.5, 0.2297], ["N", 0.5, 0.8333, 0.2297], ["N", 0.5, 0.3333, 0.2297], ["N", 0.6667, 0.6667, 0.2297], ["N", 0.8333, 1.0, 0.2297], ["N", 0.6667, 0.1667, 0.2297], ["N", 0.8333, 0.5, 0.2297], ["N", 0.0, 0.8333, 0.2297], ["N", 1.0, 0.3333, 0.2297], ["H", 0.3333, 1.0, 0.2509], ["H", 0.1667, 0.1667, 0.2509], ["H", 0.3333, 0.5, 0.2509], ["H", 0.5, 0.8333, 0.2509], ["H", 0.6667, 0.6667, 0.2509], ["H", 0.6667, 0.1667, 0.2509], ["H", 0.8333, 0.5, 0.2509], ["H", 0.0, 0.8333, 0.2509], ["H", 1.0, 0.3333, 0.2509], ["Si", 0.4529, 0.7949, 0.7522], ["Si", 0.0788, 0.9224, 0.6908], ["Si", 0.9686, 0.6688, 0.8943], ["O", 0.2553, 0.4573, 0.8392], ["N", 0.1363, 0.0512, 0.6656], ["O", 0.7263, 0.7038, 0.7194], ["O", 0.8895, 0.1756, 0.6181], ["O", 0.8792, 0.48, 0.8158], ["O", 0.9744, 0.5197, 0.7594], ["O", 0.6707, 0.0365, 0.9257], ["N", 0.0176, 0.2873, 0.9114], ["O", 0.7421, 0.5754, 0.6725], ["N", 0.7593, 0.1163, 0.8728], ["Si", 0.002, 0.3286, 0.9452], ["Si", 0.9675, 0.6328, 0.7401], ["Si", 0.7067, 0.9855, 0.895], ["Si", 0.4301, 0.4588, 0.8952], ["O", 0.0404, 0.3241, 0.7507], ["O", 0.8853, 0.3446, 0.7143], ["O", 0.2353, 0.9947, 0.8279], ["Si", 0.4952, 0.3246, 0.7805], ["N", 0.3109, 0.3696, 0.7268], ["Si", 0.8901, 0.9668, 0.7903], ["O", 0.3616, 0.6829, 0.8693], ["Si", 0.346, 0.5211, 0.9494], ["O", 0.1223, 0.7056, 0.9087], ["O", 0.3983, 0.246, 0.8082], ["O", 0.9981, 0.4551, 0.6199], ["Si", 0.4009, 0.5937, 0.847], ["O", 0.4846, 0.5337, 0.8659], ["O", 0.5984, 0.8227, 0.8928], ["O", 0.9444, 0.7975, 0.9099], ["O", 0.2739, 0.9716, 0.9233], ["N", 0.5056, 0.1384, 0.8498], ["Si", 0.8051, 0.011, 0.948], ["Si", 0.8927, 0.6248, 0.6577], ["Si", 0.2767, 0.4439, 0.7], ["O", 0.9698, 0.302, 0.6649], ["O", 0.546, 0.4376, 0.9121], ["O", 0.57, 0.422, 0.7116], ["O", 0.7488, 0.2101, 0.8214], ["Si", 0.9973, 0.3205, 0.6323], ["N", 0.3926, 0.566, 0.916], ["O", 0.8868, 0.6516, 0.9634], ["O", 0.247, 0.3727, 0.7814], ["O", 0.6508, 0.8247, 0.6187], ["Si", 0.0673, 0.925, 0.6398], ["O", 0.8578, 0.532, 0.9138], ["N", 0.343, 0.2497, 0.6311], ["O", 0.8375, 0.5478, 0.7194], ["O", 0.1076, 0.6914, 0.7216], ["Si", 0.3625, 0.0274, 0.7648], ["Si", 0.4632, 0.7565, 0.6942], ["O", 0.1347, 0.6043, 0.8343], ["N", 0.958, 0.4463, 0.9584], ["O", 0.9903, 0.1311, 0.7868], ["O", 0.9563, 0.9387, 0.6203], ["O", 0.9713, 0.9256, 0.7129], ["O", 0.1466, 0.4708, 0.6979], ["O", 0.3744, 0.2078, 0.6934], ["O", 0.8381, 0.9771, 0.9141], ["N", 0.9497, 0.6609, 0.8613], ["Si", 0.8466, 0.5068, 0.9469], ["O", 0.2855, 0.3113, 0.8951], ["O", 0.4104, 0.5913, 0.6928], ["N", 0.4278, 0.1987, 0.7514], ["O", 0.3809, 0.6555, 0.9672], ["O", 0.4442, 0.0481, 0.7942], ["O", 0.3349, 0.7884, 0.6931], ["Si", 0.2464, 0.0813, 0.9393], ["Si", 0.2585, 0.8288, 0.7173], ["Si", 0.3657, 0.4703, 0.7586], ["O", 0.3651, 0.6213, 0.7543], ["O", 0.1978, 0.9638, 0.7733], ["Si", 0.9863, 0.4189, 0.6878], ["O", 0.9011, 0.9296, 0.9571], ["Si", 0.0811, 0.2938, 0.7812], ["O", 0.5715, 0.9428, 0.8353], ["O", 0.6496, 0.8885, 0.9619], ["N", 0.4615, 0.548, 0.627], ["N", 0.113, 0.0859, 0.9219], ["Si", 0.4226, 0.2978, 0.7238], ["O", 0.027, 0.1536, 0.8723], ["O", 0.8293, 0.9045, 0.7594], ["N", 0.3636, 0.8877, 0.7461], ["O", 0.5442, 0.8003, 0.6648], ["O", 0.5413, 0.8563, 0.7803], ["O", 0.3722, 0.7306, 0.6211], ["O", 0.4997, 0.6895, 0.8225], ["Si", 0.2381, 0.8125, 0.9298], ["O", 0.392, 0.2236, 0.9451], ["O", 0.1996, 0.7813, 0.9622], ["Si", 0.1209, 0.2137, 0.9004], ["Si", 0.4009, 0.1109, 0.8224], ["O", 0.038, 0.3639, 0.8058], ["Si", 0.123, 0.9062, 0.8037], ["Si", 0.7739, 0.3355, 0.8001], ["O", 0.9854, 0.9193, 0.806], ["Si", 0.2898, 0.1963, 0.6658], ["N", 0.6719, 0.3903, 0.9583], ["Si", 0.3245, 0.3943, 0.6362], ["Si", 0.9356, 0.2347, 0.8772], ["O", 0.646, 0.3543, 0.7912], ["Si", 0.9605, 0.931, 0.9239], ["O", 0.1657, 0.3555, 0.6224], ["Si", 0.7116, 0.5613, 0.706], ["O", 0.8007, 0.273, 0.7705], ["O", 0.868, 0.6193, 0.6237], ["N", 0.3984, 0.82, 0.9228], ["N", 0.5094, 0.4696, 0.7671], ["O", 0.1885, 0.0352, 0.9713], ["Si", 0.1062, 0.4495, 0.8337], ["O", 0.5446, 0.8232, 0.7232], ["O", 0.1798, 0.3889, 0.9586], ["Si", 0.429, 0.7211, 0.8995], ["N", 0.8947, 0.1705, 0.9622], ["O", 0.9545, 0.5276, 0.6708], ["O", 0.9407, 0.7508, 0.7531], ["Si", 0.5911, 0.8513, 0.8116], ["Si", 0.6338, 0.1077, 0.8436], ["Si", 0.5298, 0.9263, 0.9444], ["O", 0.7568, 0.9136, 0.8105], ["O", 0.4567, 0.4651, 0.9615], ["O", 0.0595, 0.7414, 0.8066], ["Si", 0.9183, 0.3615, 0.7478], ["O", 0.4911, 0.0103, 0.9654], ["N", 0.0068, 0.7964, 0.6649], ["Si", 0.9962, 0.6248, 0.8312], ["O", 0.2756, 0.3518, 0.6698], ["O", 0.2165, 0.9416, 0.7067], ["Si", 0.5066, 0.7256, 0.6344], ["Si", 0.5293, 0.3771, 0.9431], ["O", 0.1891, 0.93, 0.6193], ["O", 0.9937, 0.3692, 0.8586], ["Si", 0.8623, 0.8211, 0.7364]]}, "definitions": "The barrier for holes is the channel's valence edge less the insulator's, and that for electrons is the insulator's conduction edge less the channel's. By our own rule, the glass's valence edge passes over one filled level for every 20 anions, which in oxides usually puts it 0.2 to 0.7 eV under the highest, and with nitrogen can put it further. Its conduction edge passes over up to as many empty levels that are spread over fewer than ten atoms.", "notes_on_the_results": {"why_null": "Most of this design's stacks have no gap, so charge can cross their interfaces and pin the line-up. The mean barriers are left null, as are those of each stack with no gap."}, "run_times": ["r²SCAN and HSE06 on the channel's crystal (4 atoms): 11 s on 16 vCPUs (Intel Xeon).", "melt, quench and vibrations of the glass with PET-MAD, 6 runs (121 atoms): 1,526 to 1,768 s each on 4 vCPUs (Intel Xeon).", "r²SCAN relaxation of the glass in the DFT code, 6 runs (121 atoms): 119 to 493 s each on 16 vCPUs (AMD EPYC, Intel Xeon).", "levels of the glass in the DFT code, once with HSE06 and twice with dielectric-dependent PBE0, 6 runs (121 atoms): 172 to 542 s each on 16 vCPUs (AMD EPYC, Intel Xeon).", "melt and quench of the insulator on the channel with PET-MAD, 10 runs (303 atoms): 851 to 1,720 s each on 16 vCPUs (AMD EPYC, Intel Xeon).", "r²SCAN relaxation of the stack in the DFT code, 10 runs (393 atoms): 358 to 1,155 s each on 16 vCPUs (AMD EPYC, Intel Xeon)."]}